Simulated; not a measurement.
{"formula": "NdYCu2O4", "space_group": "P-3m1", "property": "band gap", "method": {"name": "HSE06, without phonons or spin–orbit coupling", "program": "our DFT code", "known_error": "In our tests on 80 compounds of Cu or Ag, HSE06 missed the measured gap by 0.35 eV on average, and was usually too narrow."}, "notes": ["Real 4f levels can lie within the gap, and absorb light below it.", "The remaining notes are on the crystal's structure and ground state.", "Nd is calculated as trivalent, with its 4f electrons held in the core, so their moment and levels are left out. Its PAW file is pslibrary's, regenerated with an added f projector that was set by agreement with VASP.", "r²SCAN binds monovalent Cu in oxides too weakly against divalent Cu and the metal, by about 0.1 eV for each Cu atom in our test against measurement. So it makes Cu₂O unstable against CuO and Cu, though the real one is stable."], "structure": {"cell": {"a": 3.641, "c": 11.344}, "sites": [["Nd", "1a", 0, 0, 0], ["Y", "1b", 0, 0, 0.5], ["Cu", "2d", "1/3", "2/3", 0.2552], ["O", "2d", "1/3", "2/3", 0.0964], ["O", "2d", "1/3", "2/3", 0.4142]], "relaxed_in": "r²SCAN", "starting_structure": "a calculated one from the Open Quantum Materials Database"}, "values": {"band_gap_eV": 3.84, "gap_type": "indirect", "valence_top_at": "H", "conduction_bottom_at": "M", "least_direct_gap_eV": 3.95, "least_direct_gap_at": "M"}, "ground_state": {"method": "r²SCAN", "program": "our DFT code", "energy_above_hull_meV_per_atom": 45, "band_gap_eV": 2.87, "magnetic_order_without_4f_moments": "none"}, "run_times": {"this_property": ["Our DFT code, HSE06 single point with band energies (8 atoms, 98 k-points, bands at 5 k-points): 73 s on 16 vCPUs (Intel Xeon)."]}}